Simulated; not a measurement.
{"formula": "NaLiPb2Br6", "space_group": "R3", "property": "phonon spectrum", "method": {"name": "harmonic phonons by finite displacements in r²SCAN+rVV10", "program": "The DFT code for the forces and phonopy 4.13 for the dynamical matrices, with our own scripts for the force constants, their interpolation and the sums", "known_error": "In our tests of r²SCAN on insulators without moments, the highest optical frequency at Γ, without any longitudinal shift, was typically 1.3% from the measured one (91 crystals) and the entropy at 298 K 1.2% (62), with nine in ten within about 6 and 4%, but one soft polar mode was 30% too low. Those tests had phonopy's usual interpolation, and not this one, which hasn't been tested against measurement. It's least sure for the softest sound waves, which it can make too stiff or too soft, and so for the displacements, above all in layers, chains or molecules."}, "notes": ["The force constants are from frozen waves at 4 distinct wavevectors, on a superlattice that is at least 14 Å across.", "The LO–TO splitting is from Born charges and ε∞ found by perturbation theory with r²SCAN.", "The optical frequencies at Γ are without the shift of the longitudinal modes.", "The sums over the modes are given whether or not the crystal survives to each temperature, and leave out anharmonicity and thermal expansion.", "An instability between the calculated wavevectors could be missed, as could a weak one to a uniform strain.", "The Debye temperature is that of a Debye spectrum with the same mean frequency, and can lie far from the usual one, which rests on the sound waves.", "Wavevectors q are in the reciprocal axes of the conventional cell.", "The vibrations are calculated without spin–orbit coupling, which can shift them with such heavy atoms.", "The remaining notes are on the crystal's structure and ground state.", "Without spin–orbit coupling, the gap in r²SCAN+rVV10 of a halide of Tl or Pb is typically about 10% too narrow.", "With spin–orbit coupling a gap in r²SCAN+rVV10 is usually too narrow, so it needn't be nearer the real one than the gap without."], "values": {"has_imaginary_modes": false, "highest_frequency_cm-1": 238, "optical_frequencies_at_gamma_cm-1": [43, 46, 46, 57, 57, 60, 69, 69, 74, 79, 79, 86, 91, 91, 95, 99, 99, 117, 117, 117, 143, 170, 171, 171, 208, 208, 212], "highest_longitudinal_frequency_at_gamma_cm-1": 238, "frequencies_at_zone_boundary_cm-1": {"q = (1/2, 0, 1/2)": [19, 23, 31, 33, 40, 43, 54, 56, 68, 72, 80, 80, 84, 86, 90, 94, 95, 102, 104, 106, 108, 114, 129, 134, 171, 174, 184, 205, 208, 228], "q = (0, 1/2, 1)": [19, 26, 30, 31, 34, 44, 59, 61, 63, 67, 70, 74, 78, 82, 84, 87, 91, 94, 99, 111, 117, 120, 131, 140, 170, 172, 172, 211, 213, 224], "q = (0, 0, 3/2)": [29, 32, 32, 35, 35, 36, 60, 60, 71, 71, 75, 79, 89, 89, 91, 91, 95, 103, 104, 104, 110, 110, 126, 137, 172, 172, 186, 203, 203, 235]}, "dispersion_cm-1": {"(ζ, 0, 0)": {"ζ = 0": [0, 0, 0, 43, 46, 51, 57, 57, 59, 69, 71, 73, 79, 86, 88, 91, 92, 95, 99, 116, 117, 117, 127, 143, 170, 171, 180, 208, 212, 238], "ζ = 3/4*": [21, 25, 30, 35, 41, 42, 57, 60, 66, 71, 75, 77, 82, 86, 89, 94, 96, 100, 104, 106, 108, 115, 130, 136, 171, 173, 179, 205, 214, 226], "ζ = 3/2": [19, 26, 30, 31, 34, 44, 59, 61, 63, 67, 70, 74, 78, 82, 84, 87, 91, 94, 99, 111, 117, 120, 131, 140, 170, 172, 172, 211, 213, 224]}, "(ζ, ζ, 0)": {"ζ = 0": [0, 0, 0, 43, 46, 51, 57, 57, 59, 69, 71, 73, 79, 86, 88, 91, 92, 95, 99, 116, 117, 117, 127, 143, 170, 171, 180, 208, 212, 238], "ζ = 1/3*": [24, 25, 28, 32, 38, 39, 57, 58, 66, 72, 76, 78, 82, 86, 90, 92, 93, 96, 101, 104, 113, 117, 131, 134, 170, 173, 177, 208, 217, 220], "ζ = 1/2": [19, 26, 30, 31, 34, 44, 59, 61, 63, 67, 70, 74, 78, 82, 84, 87, 91, 94, 99, 111, 117, 120, 131, 140, 170, 172, 172, 211, 213, 224]}, "(0, 0, ζ)": {"ζ = 0": [0, 0, 0, 43, 46, 46, 57, 57, 63, 69, 69, 79, 79, 82, 87, 91, 91, 99, 99, 116, 117, 117, 126, 143, 171, 171, 183, 208, 208, 235], "ζ = 3/4*": [16, 17, 24, 39, 43, 45, 56, 61, 64, 68, 74, 81, 83, 84, 89, 91, 93, 99, 102, 111, 113, 116, 126, 140, 172, 172, 185, 205, 206, 235], "ζ = 3/2": [29, 32, 32, 35, 35, 36, 60, 60, 71, 71, 75, 79, 89, 89, 91, 91, 95, 103, 104, 104, 110, 110, 126, 137, 172, 172, 186, 203, 203, 235]}}, "density_of_states": {"bin_width_cm-1": 20, "percent_of_modes": [2, 14, 10, 15, 19, 13, 6, 1, 9, 1, 7, 3]}, "mean_frequency_cm-1": 100, "mean_frequency_by_element_cm-1": {"Na": 159, "Li": 205, "Pb": 60, "Br": 86}, "debye_temperature_of_the_mean_frequency_K": 192, "widest_gap_cm-1": 27, "branch_groups": [{"branches": 24, "range_cm-1": [0, 143], "kinetic_energy_percent": {"Br": 72, "Pb": 25}}, {"branches": 3, "range_cm-1": [170, 186], "kinetic_energy_percent": {"Na": 77, "Br": 17}}, {"branches": 3, "range_cm-1": [203, 238], "kinetic_energy_percent": {"Li": 89}}], "zero_point_energy_meV_per_atom": 18.6, "vibrational_free_energy_meV_per_atom": {"50 K": 16, "100 K": 8, "200 K": -25, "298 K": -69, "600 K": -249, "1000 K": -548}, "vibrational_entropy_J_per_K_mol_atoms": {"50 K": 10.8, "100 K": 22.9, "200 K": 38.4, "298 K": 47.9, "600 K": 65.2, "1000 K": 77.8}, "isochoric_heat_capacity_J_per_K_mol_atoms": {"50 K": 14.0, "100 K": 20.5, "200 K": 23.6, "298 K": 24.3, "600 K": 24.8, "1000 K": 24.9}, "isochoric_specific_heat_at_298_K_J_per_g_K": 0.263, "mean_on_site_force_constant_N_per_m": {"Na": 36, "Li": 18, "Pb": 60, "Br": 41}, "rms_displacement_along_one_axis_at_298_K_Å": {"Na": 0.175, "Li": 0.211, "Pb": 0.167, "Br": 0.178}, "rms_displacement_along_one_axis_at_0_K_Å": {"Na": 0.074, "Li": 0.114, "Pb": 0.044, "Br": 0.056}, "rms_displacement_by_axis_at_298_K_Å": {"Na": {"c": 0.176, "perpendicular to c": 0.174}, "Li": {"c": 0.214, "perpendicular to c": 0.21}, "Pb": {"c": 0.17, "perpendicular to c": 0.166}, "Br": {"c": 0.184, "perpendicular to c": 0.175}}}, "structure": {"cell": {"a": 7.374, "c": 19.492}, "sites": [["Na", "3a", 0, 0, 0], ["Li", "3a", 0, 0, 0.4992], ["Pb", "3a", 0, 0, 0.3018], ["Pb", "3a", 0, 0, 0.8038], ["Br", "9b", 0.0465, 0.3336, 0.5712], ["Br", "9b", 0.0549, 0.6986, 0.0748]], "relaxed_in": "r²SCAN+rVV10", "starting_structure": "a calculated one from the Alexandria database"}, "ground_state": {"method": "r²SCAN+rVV10", "program": "dft", "energy_above_hull_meV_per_atom": 31, "magnetic_order": "none"}, "notes_on_the_results": {"notes": ["For the interpolation, each force constant, apart from the dipoles' part, which is summed by Ewald's method, is shared among its pair's periodic images, with weights that fall as the seventh power of their distance, and the shares are then adjusted to meet Born and Huang's conditions of rotational invariance and zero stress. That leaves the modes at the superlattice's own wavevectors as they were calculated.", "The zone's boundary is listed only where a wave doubles the cell. The softest mode there has 63% of its kinetic energy on Br and 35% on Pb. Br moves furthest.", "The dispersion's lines are in the reciprocal axes of the conventional cell, and run from Γ up to the wave that doubles the primitive cell. A point with * is interpolated, which is least sure for the lowest branches, and can make a real mode imaginary, or an imaginary one real. At ζ = 0 the longitudinal modes have their shift for that direction."]}, "run_times": {"this_property": ["r²SCAN+rVV10 single point, 21 runs (10 atoms, 4×4×4 k-mesh): 24 to 32 s each on 4 vCPUs (Intel Xeon), summing to 10 min.", "r²SCAN+rVV10 single point, 72 runs (20 atoms, 32 k-points): 10 to 52 s each on 16 vCPUs (Intel Xeon), summing to 21 min.", "r²SCAN DFPT permittivity and Born charges with their ground state (10 atoms, 3×3×3 k-mesh, further k-points of its own for the field's response): 15 s on 16 vCPUs (Intel Xeon).", "phonopy, phonon spectrum and thermal properties from given force constants (10 atoms): 4 s on 4 vCPUs (Intel Xeon).", "phonopy, phonon spectrum and thermal properties from given force constants (10 atoms): 19 s on 1 vCPU (Intel Xeon).", "phonopy, phonon density of states from given force constants (10 atoms): 7 s on 1 vCPU (Intel Xeon).", "phonopy, phonon dispersion from given force constants (10 atoms): 1 s on 1 vCPU (Intel Xeon).", "Together these used 6.3 vCPU-hours."]}}